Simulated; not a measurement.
{"formula": "Ca3SiO", "space_group": "Pnma", "property": "point defect", "of": {"defect": "Si vacancy"}, "method": {"name": "DD-RSH-CAM supercell at one k-point, with the atoms held where r²SCAN left them after a search in PBEsol, and corrected for its size", "program": "VASP 6.6.1, with our DFT code for the band gap and the permittivities, and pydefect 0.10.1 for the correction", "known_error": "Seven anion vacancies' levels were 0.2 eV from measured ones on average."}, "notes": ["Those differ slightly, which adds to the error of any difference between the runs, and can by itself fail a check.", "Charges from +4 to +2 were calculated, in a supercell of 80 atoms whose images lie 13.3 Å apart. There, at one mean-value k-point, away from Γ, VASP relaxed five defect structures with PBEsol, and then, with r²SCAN, the best at each charge that the defect held. A relaxation stops, often at its first step in the second functional, once it is predicted to gain under 4 meV more in the first or 8 meV in the second, and that gain is counted. One that runs out of steps may have up to 50 meV left. The size correction (after Kumagai and Oba) uses a static permittivity of 28 to 32 by axis, from our DFT code's perturbation theory with r²SCAN. That functional gives this crystal a direct gap of only 0.33 eV, so the permittivity is a rough one, from a coarse k-mesh that avoids the points of high symmetry."], "caution": "Some of these results are doubtful; see the notes after them.", "values": {"host_band_gap_eV": 0.54, "stable_charges": [2, 1, 0], "further_charges_may_be_stable": true, "transition_levels": [{"charges": "+2/+1", "above_valence_band_eV": 0.52, "below_conduction_band_eV": 0.01, "kind": "shallow donor"}, {"charges": "+1/0", "above_valence_band_eV": 0.54, "below_conduction_band_eV": 0.0, "kind": "shallow donor"}]}, "structure": {"cell": {"a": 6.638, "b": 9.396, "c": 6.656}, "sites": [["Ca", "4c", -0.0016, 0.25, 0.035], ["Ca", "8d", 0.2366, 0.5177, 0.2634], ["Si", "4c", 0.0055, 0.25, 0.5009], ["O", "4a", 0, 0, 0]], "relaxed_in": "r²SCAN", "starting_structure": "a measured one from the Crystallography Open Database"}, "ground_state": {"method": "r²SCAN", "program": "our DFT code", "energy_above_hull_meV_per_atom": 0, "magnetic_order": "none"}, "notes_on_the_results": {"notes": ["VASP then ran DD-RSH-CAM on two of the defect's structures and on the perfect cell, with the atoms held. Those are the states that were stable in r²SCAN or might become so, and the hybrid hasn't tested any other charge. The valence-band top is the perfect cell's highest level, moved by r²SCAN's step from its k-point to the true top, and the gap of 0.5 eV is DD-RSH-CAM's by our DFT code. DD-RSH-CAM's share of exact exchange falls from 100% at short range to 7% at long range, which is the inverse of the crystal's electronic permittivity, and is half way between at 0.4 Å.", "As the Fermi level rises through the gap, the defect's charge goes from +2 to +1, then 0. (+2/+1) is shallow: no supercell had that charge, and a hydrogen-like model with a calculated band mass of 0.18 free-electron masses binds it by roughly 0.011 eV. (+1/0) is shallow: no supercell had that charge, and a hydrogen-like model with a calculated band mass of 0.18 free-electron masses binds it by under 0.01 eV. No negative state was found to be stable in the gap.", "Counting from the valence-band top, the study from r²SCAN's energies, in HSE06's gap of 0.6 eV, has (+2/+1) shallow, about 0.011 eV from the conduction-band bottom by a hydrogen-like model; (+1/0) shallow, under 0.01 eV from the conduction-band bottom by a hydrogen-like model.", "At a charge of +2, its 12 nearest Ca (at first 3.10 to 3.56 Å away) move about 0.1 Å outwards.", "No run was made at a charge of +1 and 0, so a deeper state there isn't ruled out. No run was made at a negative charge, since the search stops where PBEsol shows no level of the defect's own for more electrons, so such a state isn't ruled out.", "A shallow level's depth isn't the hybrid's own, since the model takes its mass and permittivity from the study in r²SCAN. In our tests on nine oxides of Zn, Cd or main-group metals, DD-RSH-CAM's gap was always wider than the measured one, by 0.7 eV on average. So this gap may be too wide, and levels may lie nearer one edge or both than is given.", "The remaining notes are on the crystal's structure and ground state.", "In r²SCAN, a gap as narrow as this crystal's is often half the real one, or less."]}, "run_times": {"this_property": ["Our DFT code, r²SCAN DFPT permittivity and Born charges with their ground state (20 atoms, 96 k-points, 968-point k-mesh for the density and further k-points of its own for the field's response): 5.1 min on 16 vCPUs (AMD EPYC).", "Our DFT code, RPA@r²SCAN dielectric matrix at one q-point with its ground state (20 atoms, 2 k-points, 1,732 empty bands, 150 eV screening cutoff): 73 s on 16 vCPUs (AMD EPYC).", "Our DFT code, DD-RSH-CAM single point (20 atoms, 32 k-points): 3.5 min on 16 vCPUs (AMD EPYC).", "Our DFT code, r²SCAN single point (20 atoms, 24 k-points): 11 s on 4 vCPUs (AMD EPYC).", "Our DFT code, HSE06 single point (20 atoms, 32 k-points): 1.8 min on 16 vCPUs (AMD EPYC).", "Our DFT code, r²SCAN single point with band energies (20 atoms, 54 k-points, bands at 4 k-points): 20 s on 4 vCPUs (AMD EPYC).", "Our DFT code, r²SCAN DFPT permittivity and Born charges with their ground state (20 atoms, 24 k-points): 2.4 min on 16 vCPUs (AMD EPYC).", "Our DFT code, r²SCAN DFPT Γ-point phonons with their ground state (20 atoms, 24 k-points): 23 min on 16 vCPUs (AMD EPYC).", "pydefect, finite-size charge corrections, 9 runs: 2 to 3 s each on 4 vCPUs, summing to 23 s.", "Its runs, timed or not, include those on the perfect crystal, and the semilocal search for the defect's structures."]}}